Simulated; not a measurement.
{"formula": "La2Si2O7", "space_group": "C2/m", "property": "point defect", "of": {"defect": "Mg on La's site"}, "method": {"name": "r²SCAN supercell at one k-point, searched from several starting structures in PBEsol, corrected for its size, and set against HSE06's band edges", "program": "VASP 6.6.1, with our DFT code for the band edges and the permittivity, and pydefect 0.10.1 for the correction", "known_error": "Twenty-four acceptors' levels were 0.26 eV from measured ones on average, and mostly too deep, and localised holes were up to 0.8 eV too deep; formation energies were 0.5 eV off for Schottky and Frenkel pairs, nearly all in halides, and a like calculation of neutral oxygen vacancies was 0.8 eV off."}, "notes": ["Charges from +1 to −1 were calculated, in a supercell of 66 atoms whose images lie 9.5 Å apart. There, at one mean-value k-point, away from Γ, VASP relaxed nine defect structures with PBEsol, and then, with r²SCAN, the best at each charge that the defect held. A relaxation stops, often at its first step in the second functional, once it is predicted to gain under 4 meV more in the first or 8 meV in the second, and that gain is counted. One that runs out of steps may have up to 50 meV left. The size correction (after Kumagai and Oba) uses a static permittivity of 9.8 to 11.5 by axis.", "The remaining notes are on the crystal's structure and ground state.", "The gap in r²SCAN is typically 20 to 30% too narrow, by our tests."], "caution": "Some of these results are doubtful; see the notes after them.", "values": {"host_band_gap_eV": 6.22, "stable_charges": [0, -1], "further_charges_may_be_stable": true, "transition_levels": [{"charges": "0/-1", "above_valence_band_eV": 1.64, "below_conduction_band_eV": 4.59, "kind": "hole localised at the defect"}], "formation_energy_with_fermi_level_at_valence_band_top_eV": {"0": 2.37, "-1": 4.01}, "formation_energy_with_fermi_level_in_mid_gap_eV": 0.9, "growth_for_these_energies": {"favours_the_defect": "most", "chemical_potentials_from_elements_at_0_K_eV": {"Mg": -5.48, "La": -8.23}, "in_equilibrium_with": ["the phases into which the crystal would decompose, in its place", "O₂ gas at 1000 K and 1 bar", "solid SiO₂ from the Materials Project", "solid La₂SiO₅ from the Materials Project", "solid La₄MgSi₃O₁₃ (structure by analogy)"]}, "unpaired_electrons": {"0": 1, "-1": 0}, "capture_of_a_carrier": {"charge_before": 0, "captures": "electron", "zero_phonon_line_eV": 4.59, "relaxation_energy_eV": 1.36, "mean_phonon_energy_meV": 68, "huang_rhys_factor": 19.9, "classical_barrier_to_nonradiative_capture_eV": 1.92, "emission_peak_if_radiative_eV": 3.23, "emission_width_at_300_K_eV": 0.77}}, "structure": {"cell": {"a": 7.269, "b": 9.497, "c": 4.771, "beta": 100.81}, "sites": [["La", "4g", 0, 0.3029, 0], ["Si", "4i", 0.2116, 0, 0.4194], ["O", "2c", 0, 0, 0.5], ["O", "4i", 0.3647, 0, 0.7146], ["O", "8j", 0.2344, 0.1415, 0.2347]], "relaxed_in": "r²SCAN", "starting_structure": "a calculated one from the Alexandria database"}, "ground_state": {"method": "r²SCAN", "program": "our DFT code", "energy_above_hull_meV_per_atom": 62, "magnetic_order": "none"}, "notes_on_the_results": {"notes": ["Aligned by the mean electrostatic potential, HSE06's valence-band top lies 0.76 eV below r²SCAN's, and its conduction-band bottom 0.37 eV above r²SCAN's, whose gap is 5.09 eV with the supercell's settings. Unless it is said below, a deep level stays put while those edges move, so its depth changes by that edge's shift.", "At the level (0/−1) the hole is localised on a single O (one with 1 La, 1 Mg and 1 Si neighbours). Its energy is taken from the orbital that it empties, in the distorted cell with that orbital filled, since r²SCAN would spread it out, and moves with the valence-band top from r²SCAN to HSE06. It isn't known whether the defect can turn positive, since no starting structure put a second hole into the first one's distortion.", "At a charge of −1, it has 6 O at 2.13 to 2.29 Å, where La had 6 O at 2.41 to 2.46 Å. At a charge of 0 the defect has the localised hole. 81% of its orbital is on one O, with 7% on another O nearby. The first O's bond to Si, of 1.63 Å, lengthens by 0.06 Å, its bond to Mg, of 2.26 Å, lengthens by 0.19 Å, and its bond to La, of 2.47 Å, lengthens by 0.34 Å.", "These energies put the crystal 16 meV per atom above its competing phases of other formulas, which is within the functional's error, so it is taken as level with them, which narrows the chemical potentials' range or fixes them.", "At a charge of 0 the defect can capture an electron from the conduction-band bottom, which frees 4.59 eV. The atoms then move, by 3.7 amu^½ Å in mass-weighted distance, and give 1.36 eV to phonons, so the emission peaks at 3.23 eV. Of that relaxation, 0.42 eV is the correction for the cell's size, mostly for the ions' polarisation beyond it. The motion and its forces are only those within the cell. By the forces that set off that motion, the phonons' mean energy is 68 meV, and so the Huang–Rhys factor is 20. That makes the band 0.72 eV wide at half its height in the cold, and 0.77 eV at 300 K. The two states' parabolas cross 1.9 eV up, which is the classical barrier to capture without light. Any error in HSE06's gap passes into these energies. Stiff modes rule the phonons' mean energy, so the Huang–Rhys factor is a lower bound. In our tests in GaN, this method's emission peaks were 0.15 to 0.9 eV too low.", "Much of the conduction-band bottom lies on La, whose 4f levels r²SCAN misplaces, so the defect's levels are less sure than usual.", "These further numbers aren't settled. A state at a charge of +1 isn't counted, since this method can't put a further, loosely held hole on the same footing as the trapped first one. If it is counted, then by r²SCAN's own states, at +1, 0 and −1, without the trapped one, (+1/−1) lies 0.54 eV above the valence-band top. A carrier in a wide orbital is counted from its band edge there, and moves with it from r²SCAN to HSE06. The energy of so spread a hole depends on the cell. At its one k-point, the perfect crystal's highest filled level lies 0.11 eV below the valence-band top.", "By this method a hole also traps itself in the perfect crystal, by 0.86 eV, so no more than the rest of its depth binds it to the defect.", "O₂ is taken as no richer than at 1000 K and 1 bar, and all else is at 0 K. With the Fermi level less than 2.21 eV below the conduction-band bottom its energy is below zero, so it would form until it had pushed the Fermi level back.", "Only the nearest neighbours are listed, so longer bonds may be left out. HSE06 often makes so wide a gap too narrow, by a few tenths of an eV or, in the widest, by over 2 eV, so levels may lie further from one edge or both than is given, and one just inside the true gap may be missed. The edges' error also passes into the formation energies of charged states, and of those with a shallow or localised carrier.", "The remaining notes are on the crystal's structure and ground state.", "The crystal lies 62 meV per atom above another structure of this formula, in space group P4_1."]}, "run_times": {"this_property": ["Our DFT code, r²SCAN single point (11 atoms, 75 k-points): 8 s on 4 vCPUs (AMD EPYC).", "Our DFT code, HSE06 single point with band energies (11 atoms, 36 k-points, bands at 3 k-points): 42 s on 16 vCPUs (AMD EPYC).", "Our DFT code, r²SCAN single point with band energies (11 atoms, 135 k-points, bands at 4 k-points): 10 s on 4 vCPUs (AMD EPYC).", "Our DFT code, r²SCAN DFPT Γ-point phonons, permittivity and Born charges with their ground state (11 atoms, 75 k-points, further k-points of its own for the field's response): 17 s on 16 vCPUs (AMD EPYC).", "pydefect, finite-size charge corrections, 17 runs: 2 to 3 s each on 4 vCPUs, summing to 38 s.", "Its runs, timed or not, include those on the perfect crystal, and any on an element, but not those behind its hull of competing phases."]}}